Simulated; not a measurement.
{"formula": "ScCo4Pd", "space_group": "F-43m", "property": "magnetocrystalline anisotropy and orbital moments", "method": {"name": "r²SCAN with spin–orbit coupling, by second variation with a local stand-in for r²SCAN's exchange–correlation kernel in the spins' response", "program": "dft", "known_error": "We haven't tested its orbital moments against measurements."}, "notes": ["Orbital moments are means over a site's atoms, within atomic spheres, in second variation, and positive where parallel to the atom's spin.", "The finest k-mesh has 512 points, with 55 empty bands and a smearing of 0.1 eV.", "The remaining notes are on the crystal's structure and ground state.", "r²SCAN puts the magnetic metals Cr, Fe and Co too low in energy beside many of their compounds, so one that has been made can seem unstable, most of all where that element is among its competing phases.", "r²SCAN can give a metal moments that are too large, or that the real one lacks, and can choose the wrong order."], "values": {"anisotropy_constant_MJ_per_m3": null, "spin_magnetisation_T": 1.01, "orbital_moments_μB": {"spins along a": {"Sc": -0.011, "Co": 0.079, "Pd": 0.031}}}, "structure": {"cell": {"a": 6.786}, "sites": [["Sc", "4a", 0, 0, 0], ["Co", "16e", 0.6256, 0.6256, 0.6256], ["Pd", "4c", 0.25, 0.25, 0.25]], "relaxed_in": "r²SCAN", "starting_structure": "a calculated one from the Alexandria database"}, "ground_state": {"method": "r²SCAN", "program": "dft", "energy_above_hull_meV_per_atom": 90, "magnetic_order": "ferromagnetic"}, "notes_on_the_results": {"notes": ["Spin–orbit coupling is added to the collinear state by second variation. In r²SCAN the spin moments within atomic spheres are Sc −0.36, Co 1.91, Pd 0.20 μB.", "The crystal and its order are cubic, so to second order in the coupling no direction is favoured. The fourth-order constant that is left isn't calculated. In a metal it is usually some hundredths of a MJ/m³, but can be much more where an atom has a large orbital moment."]}, "run_times": {"this_property": ["r²SCAN single point with force-theorem magnetic anisotropy (6 atoms, 8×8×8 k-mesh, spin-polarised): 75 s on 4 vCPUs (Intel Xeon)."]}}